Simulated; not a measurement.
{"property": "how strain changes a hop's barrier", "host": "θ-Al2O3", "formula": "Al2O3", "defect": "an interstitial Ta", "symbol": "Ta_i", "method": "Plane-wave PAW DFT, in a supercell of 190 sites with one k-point away from Γ, Gaussian smearing of 0.01 eV and no symmetry, at 0 K and without vibrations, dispersion or spin–orbit coupling. The starts are the lowest form and the highest saddle of the lowest path for long-range travel that a search with elastic bands had found in r²SCAN, without strain and with an older build. r²SCAN relaxed the atoms to 0.005 eV/Å without strain, and to 0.01 at each strain of the series. The saddle, to twice those forces, came from a minimum-mode search that tested its curvature and order once but not its ends, and was mostly followed by relaxations across that mode and our own Newton steps along it. HSE06, PBEsol and DD-r²SCAN each moved the atoms again, without strain. Each method has its own lattice and elastic constants, and its cutoff's middle is 570 eV in r²SCAN, 510 eV in HSE06, 510 eV in PBEsol and 570 eV in DD-r²SCAN. DD-r²SCAN is a dielectric-dependent global hybrid on r²SCAN, whose 33.2% of exact exchange is the inverse of r²SCAN's optical permittivity. Each relaxed cell was searched for lower electronic states, with an open shell's net spin held. A strained one starts from the unstrained structure and magnetic order, so another form may come lower under strain. Dipoles come from the stress less the perfect supercell's, averaged over the defect's own symmetry. Charged formation energies have Kumagai and Oba's correction, with r²SCAN's static permittivity and its slope in the strain. Their dipoles take the band edge's own slope, in place of the program's estimated offset. A barrier is a plain difference of energies.", "known_error": "This kind missed its check against measurements. The main methods missed five measured migration volumes, all small, by 93% of their mean size on average. Only one was in a host with a gap, germanium, where r²SCAN has the right sign but over twice the size. No saddle's anisotropy was checked. A migration volume can depend on the supercell's size, mostly in oxides and Ge. In r²SCAN a larger supercell changed 13 of 77 migration volumes by over 10% and 0.5 Å³, with a median of 19% among those. Ten of them were among the 32 in oxides, and two among the five in Ge.", "definitions": "Strain and stress are positive in tension. The conventional cell's a lies along x and its b in the plane of x and y, and tensors are listed as xx, yy, zz, yz, xz and xy. The elastic dipole is minus the formation energy's slope in the strain, with the atoms' chemical potentials fixed. The relaxation volume is that energy's slope in the pressure, where 1 Å³ is 6.24 meV/GPa. It's the crystal's change of volume at a fixed number of sites. An atom's listed neighbours are only its nearest, and may leave out bonds that are over about a tenth longer. A charged defect's values depend on where its electrons go, and have the Fermi level tied to the valence band's top unless they name the conduction band. Where a strain splits either edge, dipoles and slopes take its mean. The barrier is the saddle's energy over the lowest form's, which needn't lie beside it, and leaves out the defect's formation. The migration dipole is the saddle's less the mean over the lowest form's orientations, and a positive migration volume means that pressure raises the barrier. Under biaxial strain the crystal is a film on the named plane with a free face, and under uniaxial stress a bar along the named direction with free sides, both by linear elasticity.", "notes": ["In its lowest form the added Ta has taken a site of Al, and the lattice nearby has made room for the Al that it ousted.", "Another form lay within 0.15 eV of the lowest, and could fall below it under strain.", "This charge needn't be the stable one at a given Fermi level.", "Without strain, one such path runs only along one line, or any equivalent one, and the search found none as low that spreads further.", "All the methods share a supercell and k-point that needn't have the host's symmetry. Where an unpaired electron has nearly equal orbitals to choose from, that can pick one or turn the dipole.", "At a biaxial strain of -2% in r²SCAN, the lowest form may have changed its form, as an atom moved 0.57 Å and its energy is 15 meV higher than the stresses account for.", "PBEsol has no value for the saddle, since an atom moved 0.44 Å from r²SCAN's structure."], "host_crystal": {"space_group": "C2/m", "a_b_c_Å": {"r²SCAN": [11.809, 2.91, 5.621], "HSE06": [11.802, 2.908, 5.615], "PBEsol": [11.814, 2.919, 5.635], "DD-r²SCAN": [11.706, 2.886, 5.578]}, "β_in_r²SCAN_degrees": 104.1, "volume_per_atom_Å3": {"r²SCAN": 9.37, "HSE06": 9.35, "PBEsol": 9.42, "DD-r²SCAN": 9.14}, "bulk_modulus_GPa": {"r²SCAN": 203, "HSE06": 203, "PBEsol": 190, "DD-r²SCAN": 219}, "elastic_constants_in_r²SCAN_GPa": {"C11": 298, "C12": 123, "C13": 147, "C15": -30, "C22": 428, "C23": 71, "C25": 16, "C33": 444, "C35": 17, "C44": 83, "C46": 23, "C55": 113, "C66": 133}, "band_gap_eV": {"r²SCAN": 5.57, "HSE06": 6.6, "PBEsol": 4.55, "DD-r²SCAN": 8.9}, "gap_under_pressure_meV_per_GPa": {"r²SCAN": 44.9, "HSE06": 45.4, "PBEsol": 44.9, "DD-r²SCAN": 45.2}}, "lowest_form": {"charge": 2, "net_spin_μB": 1, "structure_in_r²SCAN": {"point_group_within_0.04_Å": "1", "in_words": "One Ta has 6 O at 1.99 to 2.21 Å and 1 Al at 2.66 Å, and lies 0.30 Å from a site of Al, which in the perfect crystal has 6 neighbours at a mean 1.93 Å. One Al lies between the sites, with 4 O at 1.70 to 1.83 Å. One O has 3 Al at 1.74 to 1.87 Å and 1 Ta at 2.16 Å, and lies 0.52 Å from a site of O, which in the perfect crystal has 3 neighbours at a mean 1.83 Å. A site of Al, which in the perfect crystal has 4 neighbours at a mean 1.76 Å, is empty, with 1 O at 1.57 Å and 3 O at 1.84 to 1.99 Å from its middle. In all, the count of empty sites is 1, and that of guests and atoms off their own sites 4. The host's other largest moves are Al by 0.44 Å. The largest moments, in μB, are 0.59 on Ta.", "nearest_atoms_Å": ["Al -1.27 0.31 -0.72", "O -0.07 0.64 0.49", "Al 1.40 0.00 -0.38", "Ta 0.13 -1.19 1.63", "O -1.28 1.85 -1.44", "O -1.22 -1.28 -1.36", "O -3.10 0.29 -0.52", "O 1.23 0.18 -2.20", "Al -0.17 1.87 1.89", "O 0.24 -2.90 0.63", "O 1.89 -1.31 2.65", "O -1.97 -1.14 1.35", "O -0.24 0.33 3.13", "O -0.22 -2.74 3.17", "Al 3.24 0.20 -1.95"]}, "Bader_charges_and_volumes_in_r²SCAN": "Ta +1.45 e and 15.0 Å³; Al +2.57 e and 3.2 Å³; O -1.71 e and 11.4 Å³; the perfect host's Al +2.59 e and 3.3 Å³; the perfect host's O -1.73 e and 13.4 Å³", "elastic_dipole_eV": {"r²SCAN": [30.2, 28.7, 28.0, 0.1, 1.7, -6.5], "HSE06": [30.3, 28.4, 28.1, 0.3, 1.8, -6.5], "PBEsol": [28.0, 25.2, 27.0, 0.1, 1.4, -6.1], "DD-r²SCAN": [32.3, 30.9, 29.2, 0.2, 2.2, -6.7]}, "relaxation_volume_Å3": {"r²SCAN": 23.0, "HSE06": 23.0, "PBEsol": 22.8, "DD-r²SCAN": 22.8}, "relaxation_volume_with_the_Fermi_level_at_the_conduction_band_Å3": {"r²SCAN": 37.4, "HSE06": 37.6, "PBEsol": 37.1, "DD-r²SCAN": 37.3}}, "saddle": {"charge": 2, "net_spin_μB": 1, "structure_in_r²SCAN": {"point_group_within_0.04_Å": "m", "in_words": "One Ta has 2 O at 1.92 Å, 2 O at 2.14 to 2.25 Å and 1 Al at 2.39 Å, and lies 0.81 Å from a site of Al, which in the perfect crystal has 4 neighbours at a mean 1.76 Å. One Al lies between the sites, with 4 O at 1.80 to 1.82 Å, 1 Ta at 2.39 Å and 1 Al at 2.41 Å. The host's other largest moves are Al by 0.53 Å, O by 0.44 Å and O by 0.43 Å. The largest moments, in μB, are 0.28 on Al, 0.24 on Ta and 0.10 on O.", "nearest_atoms_Å": ["Al -1.18 -0.01 -0.16", "Ta 1.18 0.01 0.16", "O -0.07 0.00 -1.57", "O -2.39 -1.35 -0.26", "O -2.40 1.33 -0.26", "O -1.17 0.00 1.66", "O 1.56 -1.78 0.75", "O 1.57 1.79 0.75", "O 3.41 0.00 -0.21", "Al -3.08 0.00 1.33"]}, "Bader_charges_and_volumes_in_r²SCAN": "Ta +1.35 e and 15.6 Å³; Al +2.46 e and 3.6 Å³", "elastic_dipole_eV": {"r²SCAN": [34.2, 23.8, 28.4, 0.0, 2.7, 0.0], "HSE06": [34.7, 23.4, 29.1, 0.0, 2.8, 0.0], "DD-r²SCAN": [36.7, 25.9, 29.2, 0.0, 2.9, 0.0]}, "relaxation_volume_Å3": {"r²SCAN": 23.3, "HSE06": 23.5, "DD-r²SCAN": 23.0}, "relaxation_volume_with_the_Fermi_level_at_the_conduction_band_Å3": {"r²SCAN": 37.7, "HSE06": 38.1, "DD-r²SCAN": 37.5}}, "hop": {"largest_moves_between_its_ends": "Ta by (-0.5, 0.0, 1.7) Å", "barrier_eV": {"r²SCAN": 1.67, "HSE06": 1.85, "DD-r²SCAN": 1.7}, "migration_dipole_eV": {"r²SCAN": [4.0, -4.9, 0.5, 0.0, 1.0, 0.0], "HSE06": [4.4, -5.0, 1.0, 0.0, 1.0, 0.0], "DD-r²SCAN": [4.3, -5.1, 0.0, 0.0, 0.7, 0.0]}, "migration_volume_Å3": {"r²SCAN": 0.3, "HSE06": 0.5, "DD-r²SCAN": 0.2}, "slopes_of_the_barrier": {"meV_per_%_of_biaxial_strain": {"(0 0 1)": {"r²SCAN": 9, "HSE06": 10, "DD-r²SCAN": 6}}, "meV_per_%_of_strain_under_uniaxial_stress": {"[1 0 0]": {"r²SCAN": -54, "HSE06": -57, "DD-r²SCAN": -58}}}, "classical_rates_with_an_assumed_prefactor_of_1e13_per_s": {"at_400_°C": {"log10_of_hops_per_s": {"r²SCAN": 0.5, "HSE06": -0.9, "DD-r²SCAN": 0.3}, "factor_at_1_GPa_of_pressure": {"r²SCAN": 0.97, "HSE06": 0.95, "DD-r²SCAN": 0.97}, "range_of_the_methods_in_decades": 1.4}}}, "agreement_of_the_methods": "Each of the defect's volumes and slopes has 3 to 4 methods. Of the 7 that aren't close to zero, they agree on every sign, and their range is a median 2% of the largest size.", "series_in_r²SCAN": {"hydrostatic_pressure": {"volume_change_%": [-1.5, 0.0, 1.5], "pressure_GPa": [3.14, 0.0, -2.97], "lowest_form": {"mean_distance_from_Ta_to_its_6_nearest_O_Å": [2.106, 2.114, 2.122]}, "saddle": {"mean_distance_from_Ta_to_its_3_nearest_O_Å": [1.984, 1.991, 1.998]}, "barrier_eV": [1.672, 1.665, 1.661]}, "biaxial_strain_on_(0 0 1)": {"strain_%": [-2.0, -1.0, 0.0, 1.0, 2.0], "stress_GPa": [-8.51, -4.3, 0.0, 4.27, 8.45], "volume_change_per_unit_strain": 1.5, "lowest_form": {"mean_distance_from_Ta_to_its_6_nearest_O_Å": [2.112, 2.106, 2.114, 2.124, 2.134]}, "saddle": {"mean_distance_from_Ta_to_its_3_nearest_O_Å": [1.978, 1.984, 1.991, 1.998, 2.007]}, "barrier_eV": [1.801, 1.669, 1.665, 1.679, 1.703]}, "uniaxial_stress_along_[1 0 0]": {"strain_%": [-1.0, 0.0, 1.0], "stress_GPa": [-2.09, 0.0, 2.14], "volume_change_per_unit_strain": 0.45, "lowest_form": {"mean_distance_from_Ta_to_its_6_nearest_O_Å": [2.111, 2.114, 2.117]}, "saddle": {"mean_distance_from_Ta_to_its_3_nearest_O_Å": [1.989, 1.991, 1.994]}, "barrier_eV": [1.723, 1.665, 1.616]}}, "run_times": ["r²SCAN relaxation and search for lower states of the perfect supercell, in the DFT code (190 atoms): 121 s on 8 vCPUs (AMD EPYC).", "r²SCAN relaxation and search for lower states, in the DFT code (191 atoms): 351 s on 8 vCPUs (AMD EPYC 9755).", "r²SCAN relaxations and searches for lower states under strain of the perfect supercell, in the DFT code, 3 runs (190 atoms): 175 to 450 s each on 8 vCPUs (AMD EPYC).", "r²SCAN relaxations and searches for lower states under strain, in the DFT code (191 atoms): 2,736 s on 8 vCPUs (AMD EPYC 9755).", "r²SCAN saddle search and search for lower states, in the DFT code (191 atoms): 1,792 s on 8 vCPUs (AMD EPYC 9755).", "r²SCAN saddle searches and searches for lower states under strain, in the DFT code (191 atoms): 3,024 s on 8 vCPUs (AMD EPYC 9755).", "HSE06 relaxation and search for lower states of the perfect supercell, in the DFT code (190 atoms): 25 s on one H200.", "HSE06 relaxation and search for lower states, in the DFT code (191 atoms): 34 s on one H100.", "HSE06 saddle search and search for lower states, in the DFT code (191 atoms): 75 s on one H100.", "PBEsol relaxation and search for lower states of the perfect supercell, in the DFT code (190 atoms): 55 s on 8 vCPUs (AMD EPYC).", "PBEsol relaxation and search for lower states, in the DFT code (191 atoms): 230 s on 8 vCPUs (AMD EPYC 9755).", "PBEsol saddle search and search for lower states, in the DFT code (191 atoms): 2,296 s on 8 vCPUs (AMD EPYC 9755).", "DD-r²SCAN relaxation and search for lower states of the perfect supercell, in the DFT code (190 atoms): 34 s on one H200.", "DD-r²SCAN relaxation and search for lower states, in the DFT code (191 atoms): 67 s on one H100.", "DD-r²SCAN saddle search and search for lower states, in the DFT code (191 atoms): 119 s on one H100."]}